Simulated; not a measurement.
{"formula": "C13H8AgF3N2O3S2", "space_group": "P-1", "property": "point defect", "of": {"defect": "O vacancy", "site": ["O", "2i", 0.2898, 0.5266, 0.6436]}, "method": {"name": "r²SCAN+rVV10 supercell at one k-point, searched from several starting structures in PBEsol, corrected for its size, and set against HSE06's band edges", "program": "VASP 6.6.1, with our DFT code for the band edges and the permittivity, and pydefect 0.10.1 for the correction", "known_error": "Seven anion vacancies' levels were 0.6 eV from measured ones on average; formation energies were 0.5 eV off for Schottky and Frenkel pairs, nearly all in halides, and a like calculation of neutral oxygen vacancies was 0.8 eV off."}, "notes": ["Charges from +2 to −2 were calculated, in a supercell of 128 atoms whose images lie 11.4 Å apart. There, at one mean-value k-point, away from Γ, VASP relaxed nine defect structures with PBEsol, and then, with r²SCAN+rVV10, the best at each charge that the defect held. A relaxation stops, often at its first step in the second functional, once it is predicted to gain under 4 meV more in the first or 8 meV in the second, and that gain is counted. One that runs out of steps may have up to 50 meV left. The size correction (after Kumagai and Oba) uses a static permittivity of 3.4 to 4.6 by axis. Of three sites it is on the one that is lowest at a charge of 0, by 0.04 and 0.08 eV in PBEsol. Its other charges were started only there, and on another site its levels may differ.", "The remaining notes are on the crystal's structure and ground state.", "r²SCAN+rVV10 puts Cu's and Ag's filled d levels too high, so such a compound's gap is typically 0.6 to 1.1 eV too narrow, and can close."], "caution": "Some of these results are doubtful; see the notes after them.", "structure": {"cell": {"a": 7.96, "b": 9.724, "c": 10.218, "alpha": 110.65, "beta": 100.42, "gamma": 97.08}, "sites": [["Ag", "2i", 0.2142, 0.3489, 0.3733], ["C", "2i", 0.0125, 0.9818, 0.1951], ["C", "2i", 0.0036, 0.7646, 0.3216], ["C", "2i", 0.1, 0.1565, 0.8742], ["C", "2i", 0.1054, 0.2633, 0.811], ["C", "2i", 0.1227, 0.0123, 0.3291], ["C", "2i", 0.1188, 0.9028, 0.3901], ["C", "2i", 0.2488, 0.5283, 0.1767], ["C", "2i", 0.3257, 0.6336, 0.1313], ["C", "2i", 0.3305, 0.1374, 0.5305], ["C", "2i", 0.3881, 0.7998, 0.833], ["C", "2i", 0.4377, 0.6383, 0.4013], ["C", "2i", 0.4667, 0.7437, 0.2255], ["C", "2i", 0.474, 0.2534, 0.6361], ["O", "2i", 0.1065, 0.6209, 0.8111], ["O", "2i", 0.113, 0.7081, 0.6149], ["O", "2i", 0.2898, 0.5266, 0.6436], ["N", "2i", 0.2407, 0.1446, 0.4125], ["N", "2i", 0.3042, 0.5306, 0.3096], ["H", "2i", 0.0147, 0.0667, 0.149], ["H", "2i", -0.0004, 0.682, 0.37], ["H", "2i", 0.1371, 0.4414, 0.1077], ["H", "2i", 0.187, 0.1818, 0.9781], ["H", "2i", 0.1964, 0.3701, 0.8654], ["H", "2i", 0.2735, 0.6295, 0.0243], ["H", "2i", 0.4743, 0.639, 0.5091], ["H", "2i", 0.4694, 0.1739, 0.8081], ["S", "2i", 0.2033, 0.6463, 0.7115], ["S", "2i", 0.2726, 0.9706, 0.5525], ["F", "2i", 0.3308, 0.9179, 0.9122], ["F", "2i", 0.4863, 0.7522, 0.9232], ["F", "2i", 0.4915, 0.8459, 0.7605]], "relaxed_in": "r²SCAN+rVV10", "starting_structure": "a measured one from the Crystallography Open Database"}, "values": {"host_band_gap_eV": 3.41, "stable_charges": [0], "transition_levels": [], "formation_energy_with_fermi_level_at_valence_band_top_eV": {"+1": 1.03, "0": 0.7}, "formation_energy_with_fermi_level_in_mid_gap_eV": 0.7, "growth_for_these_energies": {"chemical_potentials_from_elements_at_0_K_eV": {"O": -2.08}, "in_equilibrium_with": ["the phases into which the crystal would decompose, in its place", "elemental C", "H₂ gas at 1000 K and 1 bar", "solid CO₂ from the Materials Project", "solid C₃H₃O₃N₃ from the Materials Project"]}}, "ground_state": {"method": "r²SCAN+rVV10", "program": "our DFT code", "energy_above_hull_meV_per_atom": 294, "magnetic_order": "none"}, "notes_on_the_results": {"notes": ["Aligned by the mean electrostatic potential, HSE06's valence-band top lies 0.54 eV below r²SCAN+rVV10's, and its conduction-band bottom 0.39 eV above r²SCAN+rVV10's, whose gap is 2.48 eV with the supercell's settings. Unless it is said below, a deep level stays put while those edges move, so its depth changes by that edge's shift.", "The defect is neutral at every Fermi level, with no level in the gap. No positive state was found to be stable in the gap (though the crossing (+1/0) lies only 0.33 eV inside the valence band).", "At a charge of 0, its nearest S (at first 1.45 Å away) moves about 0.35 Å inwards.", "By these energies the crystal can't form from F₂, H₂, N₂ and O₂ at 1000 K and 1 bar (−1.09 eV for F, −0.71 eV for H, −1.03 eV for N and −1.10 eV for O), so, of the growths that its competing phases allow, the one that needs the least of those gases is taken, whether or not it is the best. These energies put the crystal 294 meV per atom above its competing phases of other formulas, so it is taken as level with them, which narrows the chemical potentials' range or fixes them.", "No growth is in equilibrium with so unstable a crystal. Its own atoms' chemical potentials are on average 0.29 eV higher than those that are used, and one element's may be many times that, which would shift the formation energies, but not the levels.", "At a charge of +1, where it isn't stable, the last carriers may be the band's own, which only so small a cell holds near the defect. HSE06 often makes so wide a gap too narrow, by a few tenths of an eV or, in the widest, by over 2 eV, so levels may lie further from one edge or both than is given, and one just inside the true gap may be missed. The edges' error also passes into the formation energies of charged states, and of those with a shallow or localised carrier.", "The remaining notes are on the crystal's structure and ground state.", "Its volume ends 6% smaller than in the measured structure from which it began. The calculation leaves out thermal and zero-point expansion."]}, "run_times": {"this_property": ["Our DFT code, r²SCAN single point, 2 runs (64 atoms): 12 s (18 k-points) and 35 s (80 k-points) on 16 vCPUs (AMD EPYC).", "Our DFT code, r²SCAN single point with band energies, 3 runs (64 atoms): from 25 s (36 k-points, bands at 4 k-points) to 35 s (18 k-points, bands at 65 k-points) on 16 vCPUs, summing to 86 s.", "Our DFT code, HSE06 single point with band energies (64 atoms, 12 k-points, bands at 2 k-points): 6.7 min on 32 vCPUs (Intel Xeon).", "Our DFT code, r²SCAN DFPT Γ-point phonons, permittivity and Born charges with their ground state (64 atoms, 36 k-points, further k-points of its own for the field's response): 3.7 min on 16 vCPUs (AMD EPYC).", "pydefect, finite-size charge corrections, 7 runs: 2 to 4 s each on 4 vCPUs, summing to 16 s.", "Its runs, timed or not, include those on the perfect crystal, and any on an element, but not those behind its hull of competing phases."]}}